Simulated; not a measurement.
{"formula": "CdNpTiO6", "space_group": "P-31c", "property": "relaxed structure and formation energy", "method": {"name": "r²SCAN", "program": "dft", "known_error": "On compounds of Pa to Cm in our tests, with or without rVV10, it missed over 50 measured formation enthalpies by 0.07 to 0.08 eV per atom and 147 volumes by 2.2% on average."}, "notes": ["A learned potential took the relaxation's first steps, and DFT finished it. No distortion of lower symmetry was looked for, except any that an order of spins or orbitals brings, so the crystal may be unstable against one.", "The values with spin–orbit coupling rest on a further run, with no atom moved and the spins started along c. All the others leave it out. With Pa to Cm we haven't tested the coupling's effect on the formation energy against measurement, and it can differ much between functionals and between programs.", "The hull is built from a list of measured and predicted phases of these elements, in the same method. Most of those were relaxed by a learned potential and then loosely by DFT, which in a few left the potential's cell as it was.", "In our tests the cohesive energies of 22 transition metals missed by 0.4 eV per atom on average, and a compound carries its elements' errors in proportion.", "In our tests the cohesive energies of Th to Cm missed by up to 1 eV per atom.", "Our list of phases has no other structure of this formula, so none was compared.", "A partly filled 5f shell has several states in r²SCAN, and a calculation can end in one that is up to 0.1 eV per atom above the lowest, with another gap and another ranking of the magnetic orders.", "The moments on neptunium are the spins alone, without the orbital moment, which opposes the spin and is usually as large or larger. The real moments on neptunium, and their order, may be quite different, or they may vanish.", "Neptunium has no stable isotope, so this crystal is radioactive.", "r²SCAN can choose the wrong magnetic order, or give one to a crystal that really has none."], "caution": "Some of these results are doubtful; see the notes after them.", "structure": {"cell": {"a": 5.372, "c": 9.375}, "sites": [["Cd", "2b", 0, 0, 0], ["Np", "2c", "1/3", "2/3", 0.25], ["Ti", "2d", "2/3", "1/3", 0.25], ["O", "12i", 0.0128, 0.3679, 0.6386]], "relaxed_in": "r²SCAN", "before_relaxation": {"source": "a calculated one from the Alexandria database", "space_group": "P-31c", "cell": {"a": 5.414, "c": 9.579}, "sites": [["Cd", "2b", 0, 0, 0], ["Np", "2c", "1/3", "2/3", 0.25], ["Ti", "2d", "2/3", "1/3", 0.25], ["O", "12i", 0.0119, 0.3683, 0.6398]]}}, "values": {"formation_energy_eV_per_atom": -2.723, "energy_above_hull_meV_per_atom": 37, "cohesive_energy_eV_per_atom": 5.74, "band_gap_eV": 1.73, "gap_is_direct": false, "least_direct_gap_eV": 1.8, "density_g_per_cm3": 6.99, "volume_Å3_per_atom": 13.02, "magnetic_order": "ferromagnetic", "kind_of_order_is_decided_in_this_method": false, "net_moment_μB_per_formula_unit": 1.0, "formation_energy_with_spin_orbit_eV_per_atom": -2.756, "band_gap_with_spin_orbit_eV": 1.65, "dimensions_of_bonding": 3, "is_polar": false, "nearest_neighbours_Å": {"Ti–O": 1.97, "Np–O": 2.06, "Cd–O": 2.34}, "neighbours": {"Cd": "6 O at 2.34 Å [CdO₆ octahedron]", "Np": "6 O at 2.06 Å [NpO₆ octahedron, angles 77 to 97°]", "Ti": "6 O at 1.97 Å [TiO₆ octahedron, angles 81 to 94°]", "O": "1 Ti at 1.97 Å, 1 Np at 2.06 Å and 1 Cd at 2.34 Å"}, "shortest_distances_of_other_pairs_Å": {"Np–Ti": 3.1, "Cd–Np": 3.89, "Cd–Ti": 3.89}, "lowest_mixture_of_other_formulas": [{"formula": "CdNpO4", "space_group": "Cmmm", "share_of_atoms": 0.667, "formation_energy_eV_per_atom": -2.478, "structure_is_by_analogy": true}, {"formula": "TiO2", "space_group": "I4_1/amd", "share_of_atoms": 0.333, "formation_energy_eV_per_atom": -3.326, "structure_is_from": "the Materials Project"}], "energy_above_that_mixture_meV_per_atom": 37}, "notes_on_the_results": {"notes": ["The lowest orders that were compared lie within 1 meV per magnetic atom of each other, so in this method the crystal would order only below about 10 K, if at all, unless other pairs of spins couple more strongly.", "Through its 6 O, Cd shares corners with 6 Np and 6 Ti. Through its 6 O, Np shares edges with 3 Ti, and corners with 6 Cd. Through its 6 O, Ti shares edges with 3 Np, and corners with 6 Cd.", "The formation energy is relative to hcp Cd, α-Np, ω-Ti (lower in r²SCAN than its usual form) and O₂ molecules.", "The TiO₂ in the mixture lies 14 meV per atom below its usual form, which is in space group P4_2/mnm (COD 9001681).", "The magnetic order is undecided, since the lowest states are too close to rank with confidence.", "The gap depends on the order: in r²SCAN and on the same k-points, another state, with opposed spins and no net moment, has a gap that is 0.07 eV wider.", "The band gap is indirect, from M to Γ. Both edges of the gap belong to the majority spin. The least direct gap within one spin lies at Γ. r²SCAN puts the filled 5f levels of neptunium too high and the empty ones too low, so the real gap may be much wider than r²SCAN's, as it was by 1.5 to 2 eV in our tests of three dioxides."]}, "run_times": {"relaxation_and_ground_state": ["The learned potential PET-OMat, first guess at the structure, which DFT may not use (18 atoms): 7 s on 4 vCPUs (AMD EPYC).", "r²SCAN single point, 6 runs (18 atoms): from 9 s (48 k-points, light settings) to 35 s (100 k-points, spin-polarised, light settings) on 4 vCPUs (Intel Xeon), summing to 2.6 min.", "r²SCAN single point, 12 runs (spin-polarised): from 18 s (36 atoms, 50 k-points, light settings) to 1.9 min (36 atoms, 48 k-points, light settings) on 16 vCPUs, summing to 7.5 min.", "r²SCAN relaxation (18 atoms, 48 k-points, spin-polarised, 5 steps): 31 s on 16 vCPUs (Intel Xeon).", "r²SCAN single point with band energies, 2 runs (18 atoms, 196 k-points, spin-polarised): 21 s (bands at 9 k-points) and 24 s (bands at 53 k-points) on 16 vCPUs (Intel Xeon).", "r²SCAN single point with band energies (18 atoms, 48 k-points, bands at 13 k-points, spin-polarised): 36 s on 4 vCPUs (Intel Xeon).", "r²SCAN+SOC single point with band energies (18 atoms, 48 k-points, bands at 13 k-points): 73 s on 16 vCPUs (Intel Xeon).", "Together these used 2.9 vCPU-hours."]}}